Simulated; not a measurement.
{"formula": "ZnTiO3", "space_group": "R3c", "property": "point defect", "of": {"defect": "Ti vacancy"}, "method": {"name": "r²SCAN supercell at one k-point, searched from several starting structures in PBEsol, corrected for its size, and set against HSE06's band edges", "program": "VASP 6.6.1, with our DFT code for the band edges and the permittivity, our DFT code for the search for higher spins, and pydefect 0.10.1 for the correction", "known_error": "This sort of defect wasn't checked systematically, but donors' levels deeper than 0.1 eV were 0.4 eV from measured ones on average, and anion vacancies' 0.6 eV; formation energies were 0.5 eV off for Schottky and Frenkel pairs, nearly all in halides, and a like calculation of neutral oxygen vacancies was 0.8 eV off."}, "notes": ["Charges from +4 to −4 were calculated, in a supercell of 80 atoms whose images lie 10.2 Å apart. There, at one mean-value k-point, away from Γ, VASP relaxed 70 defect structures with PBEsol, and then, with r²SCAN, the best at each charge that the defect held. A relaxation stops, often at its first step in the second functional, once it is predicted to gain under 4 meV more in the first or 8 meV in the second, and that gain is counted. One that runs out of steps may have up to 50 meV left. The size correction (after Kumagai and Oba) uses a static permittivity of 28 to 37 by axis.", "At a charge of −2 or above, the vacancy's holes can bond the anions around it in many ways. So further starting structures brought those anions together, or moved one towards the empty site. The most promising new structures, if any, were also relaxed in r²SCAN, and count where it finds them clearly lower. A still lower one isn't ruled out.", "The remaining notes are on the crystal's structure and ground state.", "A real form can lie above another if it is made at high pressure or temperature. DFT can also misrank two forms, as r²SCAN puts rutile above anatase, and hcp Co above bcc.", "In a wide-gap oxide of Ti, V, Nb, Ta, Mo or W, the gap in r²SCAN is typically 0 to 15% below the measured edge of absorption, by our tests."], "caution": "Some of these results are doubtful; see the notes after them.", "values": {"host_band_gap_eV": 4.57, "stable_charges": null, "transition_levels": [{"charges": "+4/+2", "above_valence_band_eV": null, "below_conduction_band_eV": null}, {"charges": "+2/+1", "above_valence_band_eV": null, "below_conduction_band_eV": null}, {"charges": "+1/0", "above_valence_band_eV": 1.5, "below_conduction_band_eV": 3.07}, {"charges": "0/-4", "above_valence_band_eV": 1.57, "below_conduction_band_eV": 3.0}], "formation_energy_with_fermi_level_at_valence_band_top_eV": {"+4": 2.25, "+3": 3.53, "+2": null, "+1": 4.23, "0": 5.73, "-1": 7.71, "-2": null, "-3": null, "-4": null}, "formation_energy_with_fermi_level_in_mid_gap_eV": null, "growth_for_these_energies": {"favours_the_defect": "most", "chemical_potentials_from_elements_at_0_K_eV": {"Ti": -7.85}, "in_equilibrium_with": ["the phases into which the crystal would decompose, in its place", "O₂ gas at 1000 K and 1 bar", "solid ZnO from the Materials Project", "solid Zn₂Ti₃O₈ from the Materials Project"]}, "opposite_growth": {"chemical_potentials_from_elements_at_0_K_eV": {"Ti": -3.5}, "in_equilibrium_with": ["the phases into which the crystal would decompose, in its place", "elemental Zn", "solid ZnO from the Materials Project", "solid Zn₂Ti₃O₈ from the Materials Project"], "adds_to_formation_energy_eV": 4.35}, "unpaired_electrons": {"+4": 2, "+2": null, "+1": 1, "0": 0, "-4": null}}, "structure": {"cell": {"a": 5.083, "c": 13.752}, "sites": [["Zn", "6a", 0, 0, 0], ["Ti", "6a", 0, 0, 0.2204], ["O", "18b", 0.0429, 0.3434, 0.2829]], "relaxed_in": "r²SCAN", "starting_structure": "a calculated one from the Materials Project"}, "ground_state": {"method": "r²SCAN", "program": "our DFT code", "energy_above_hull_meV_per_atom": 35, "magnetic_order": "none"}, "notes_on_the_results": {"notes": ["Aligned by the mean electrostatic potential, HSE06's valence-band top lies 0.78 eV below r²SCAN's, and its conduction-band bottom 0.54 eV above r²SCAN's, whose gap is 3.25 eV with the supercell's settings. Unless it is said below, a deep level stays put while those edges move, so its depth changes by that edge's shift.", "The level (0/−4) takes more than one electron at once (negative U), and there the charge −1 lies 0.42 eV higher, −2 lies 0.67 eV higher and −3 lies 0.22 eV higher.", "At a charge of −4, its 6 nearest O (at first 1.86 to 2.12 Å away) move about 0.2 Å outwards. At a charge of 0, one O atom nearby moves 1.8 Å, into the empty site, and then has 2 O at 1.48 Å. At a charge of +1, with one unpaired electron and 89% of the atoms' spin on three O, one O atom nearby moves 1.8 Å, into the empty site, and then has 2 O at 1.34 to 1.37 Å. At a charge of +4, with two unpaired electrons and 77% of the atoms' spin on two O, one O atom nearby moves 1.6 Å, and then has 2 O at 1.43 Å, while one other O atom moves 1.4 Å, and 5 atoms have between them formed 3 O–O bonds of 1.25 to 1.44 Å.", "At a charge of −2 it or the atoms near it can rearrange, but the best such structure that was found seems to miss being stable by 0.67 eV (which isn't settled) where it comes nearest: one O atom nearby moves 1.0 Å, and then has 1 O at 1.49 Å.", "These energies put the crystal 35 meV per atom above its competing phases of other formulas, so it is taken as level with them, which narrows the chemical potentials' range or fixes them.", "Where a closed shell's last filled and first empty orbitals lay close in energy and were at least partly localised, our DFT code relaxed it in r²SCAN both without spin and as a triplet. For the charge of +4, where they lay 0.85 eV apart, the triplet was then relaxed in VASP too, and there it lies 0.21 eV lower than the closed shell, and so takes its place. For the charge of +2, where they lay 0.07 eV apart, the triplet lies 0.51 eV higher than the closed shell once the spread carriers have moved with the band edges (0.28 eV lower before). So the spin at +2 is unsure in r²SCAN. No state with opposed spins and no net moment was sought.", "For the charge of +2 the higher spin is passed over only for how its spread carriers are counted. With the true, wider gap the defect might hold them otherwise than in r²SCAN, and that spin might then be the lower. So the energy at a charge of +2 turns on that, and isn't settled. That leaves the list of stable charges and the level (+4/+1) unsettled.", "At a charge of 0 the defect can capture an electron from the conduction-band bottom, which frees 2.58 eV. Its luminescence isn't settled, since with the atoms held the charge of −1 didn't stay on the defect, so these numbers are only for information. The atoms then move, and give 2.22 eV to phonons, so the emission peaks at 0.36 eV. Of that relaxation, 0.22 eV is the correction for the cell's size, mostly for the ions' polarisation beyond it. The motion and its forces are only those within the cell. By the forces that set off that motion, the phonons' mean energy is 18 meV, and so the Huang–Rhys factor is 122. That makes the band 0.47 eV wide at half its height in the cold, and 0.81 eV at 300 K. The two states' parabolas cross 0.01 eV up, which is the classical barrier to capture without light. Any error in HSE06's gap passes into these energies. This capture is at the level (0/−1), 1.99 eV above the valence-band top and 2.58 eV below the conduction-band bottom. That isn't among the levels above, since the state at a charge of −1 seems to miss being stable by 0.42 eV (which isn't settled) where it comes nearest. In that state, with one unpaired electron and 65% of the atoms' spin on one O, one O atom nearby moves 1.6 Å, and then has 1 O at 1.36 Å. Stiff modes rule the phonons' mean energy, so the Huang–Rhys factor is a lower bound. By these energies so much of what the capture frees goes to phonons that it would hardly give light, so its peak and width are only for information. The electron is taken from its band's edge, though by this method it first traps itself in this crystal, by 0.46 eV, which would lower the zero-phonon line by as much. In our tests in GaN, this method's emission peaks were 0.15 to 0.9 eV too low.", "This method gives each carrier all of its band edge's move from r²SCAN to HSE06, or none of it, though a carrier may really take a part. Carriers that several atoms near the defect share are given none, which may leave the calculated state too low at a charge of +4, +2, +1 and −3. So the energy at a charge of +2 turns on that, and isn't settled.", "Where this defect's charge is +4, +3, +2 or +1, an atom has left its site, or a carrier lies some way off, so the defect has no clear centre. The size correction's point charge is then put at whichever of several places, among the defect's parts, makes the correction largest. One point charge describes so extended a defect only roughly, so those energies and their levels are less sure.", "The closed shell at a charge of +2 came out unstable beside a stable open one, from whose structure it wasn't started. So a lower form or spin of it may have been missed, and its energy and levels aren't settled. With the Fermi level at the conduction-band bottom, Zn on Ti's site and a distant vacancy of Zn together seem to cost less, so there this vacancy may turn into such a pair.", "These numbers aren't settled, and are only for information. The charges that came out stable are +4, +1, 0 and −4. With the Fermi level at the valence-band top, the formation energy came out at 3.79 eV at a charge of +2. Counted from the valence-band top, the runs put the level (+4/+1) at 0.66 eV.", "O₂ is taken as no richer than at 1000 K and 1 bar, and all else is at 0 K. With the Fermi level near enough to the conduction-band bottom its energy is below zero, so it would form until it had pushed the Fermi level back.", "The size correction reaches 1.6 eV, so the energy at a charge of −4 is less sure. Its structure at a charge of +2 isn't described here, and may differ by bonds that are broken or made. Each charge's spin was chosen at a k-point that splits degenerate levels, and in PBEsol unless another came close there or a triplet was run as above, so a higher one may be the true one. Only the nearest neighbours are listed, so longer bonds may be left out. In such a compound of Ti, HSE06's gap may be too wide as well as too narrow, and the levels' depths err with it. The edges' error also passes into the formation energies of charged states, and of those with a shallow or localised carrier.", "Separate calculations, on this crystal or similar ones, suggest that, at a charge of −2, −3 or −4, the vacancy may have a lower structure than this search found, in which an atom of another element has left its own site for the empty one. So the values that this is estimated to change most aren't given, and others may be off by some tenths of an eV. The other values and notes are for the structures that were found, which may persist behind a barrier that wasn't calculated.", "The remaining notes are on the crystal's structure and ground state.", "Another structure of this formula, one from the Materials Project in space group R-3, lies 26 meV per atom below the crystal."]}, "run_times": {"this_property": ["Our DFT code, r²SCAN single point (10 atoms, 108 k-points): 6 s on 4 vCPUs (Intel Xeon 6975P-C).", "Our DFT code, HSE06 single point with band energies (10 atoms, 4×4×4 k-mesh, bands at 2 k-points): 19 s on 16 vCPUs (AMD EPYC).", "Our DFT code, r²SCAN single point with band energies (10 atoms, 6×6×6 k-mesh, bands at 4 k-points): 11 s on 4 vCPUs (AMD EPYC).", "Our DFT code, r²SCAN DFPT Γ-point phonons, permittivity and Born charges with their ground state (10 atoms, 108 k-points, further k-points of its own for the field's response): 24 s on 4 vCPUs (AMD EPYC 9R45).", "pydefect, finite-size charge corrections, 76 runs: 2 to 12 s each on 4 vCPUs, summing to 3.3 min.", "Our DFT code, r²SCAN relaxation of a supercell's atoms, to compare its spins, 4 runs (79 atoms, 1 k-point): from 40 s (4 steps) to 3.0 min (spin-polarised, 5 steps) on 4 vCPUs (Intel Xeon), summing to 7.5 min.", "Its runs, timed or not, include those on the perfect crystal, and any on an element, but not those behind its hull of competing phases."]}}